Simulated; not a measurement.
{"formula": "Li4As2O7", "space_group": "P-1", "property": "band gap under pressure", "method": {"name": "r²SCAN, from cells of slightly less and more volume with the shape and atoms relaxed, at 0 K", "program": "dft", "known_error": "In our tests of r²SCAN on nine mostly stiff crystals without moments, the gap's dE/d ln V was on average 1.0 eV from the measured one and its dE/dP 7 meV per GPa, though a soft crystal's error per GPa can be many times that."}, "notes": ["The remaining notes are on the crystal's structure and ground state.", "The gap in r²SCAN is typically 20 to 30% too narrow, by our tests."], "values": {"gap_slope_with_pressure_meV_per_GPa": 44.8, "gap_slope_with_log_volume_eV": -2.31, "least_direct_gap_slope_with_log_volume_eV": -2.23, "hydrostatic_bulk_modulus_GPa": 51.5}, "structure": {"cell": {"a": 5.272, "b": 7.855, "c": 8.142, "alpha": 63.48, "beta": 89.63, "gamma": 89.53}, "sites": [["Li", "2i", 0.1827, 0.3669, 0.0193], ["Li", "2i", 0.1898, 0.5245, 0.5963], ["Li", "2i", 0.3113, 0.2375, 0.4552], ["Li", "2i", 0.3145, 0.8173, 0.7463], ["As", "2i", 0.1821, 0.945, 0.3235], ["As", "2i", 0.3193, 0.6512, 0.1756], ["O", "2i", 0.1303, 0.052, 0.6528], ["O", "2i", 0.1786, 0.4944, 0.3702], ["O", "2i", 0.1923, 0.6374, 0.9935], ["O", "2i", 0.2459, 0.8821, 0.1443], ["O", "2i", 0.3108, 0.1618, 0.2495], ["O", "2i", 0.3234, 0.7793, 0.5123], ["O", "2i", 0.3682, 0.3776, 0.814]], "relaxed_in": "r²SCAN", "starting_structure": "a calculated one from the Materials Cloud three-dimensional crystals database, as copied in the data set Massive Atomic Diversity"}, "ground_state": {"method": "r²SCAN", "program": "dft", "energy_above_hull_meV_per_atom": 8, "band_gap_eV": 4.73, "magnetic_order": "none"}, "notes_on_the_results": {"notes": ["With 2% less and more volume (steps of 0.02 in ln V), and the shape and atoms relaxed, the pressure changes by +1.07 and −0.99 GPa, which is a bulk modulus of 51.5 GPa. Each 1% of volume changes a by 0.35%, b by 0.28% and c by 0.34%, and the angles too.", "The r²SCAN gap changes by +46 meV when squeezed and by −46 meV when stretched, so dE/d ln V is −2.31 eV and dE/dP is 44.8 meV per GPa.", "The least direct gap changes by +44 meV when squeezed and by −45 meV when stretched, so its dE/d ln V is −2.23 eV and its dE/dP is 43.2 meV per GPa."]}, "run_times": {"this_property": ["r²SCAN relaxation in a fixed cell, 9 runs (26 atoms, 140 k-points): from 19 s (2 steps) to 51 s (5 steps) on 16 vCPUs (AMD EPYC), summing to 5.6 min.", "r²SCAN single point with band energies, 3 runs (26 atoms, 36 k-points, bands at 83 k-points): 12 to 14 s each on 16 vCPUs (AMD EPYC), summing to 39 s.", "Together these used 1.7 vCPU-hours."]}}